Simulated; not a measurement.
{"formula": "Ca7Mg", "space_group": "I4/mmm", "property": "plasma frequency and Fermi velocity", "method": {"name": "r²SCAN", "program": "The DFT code and BoltzTraP2 26.3.1", "known_error": "In our tests on 28 metals, its plasma frequencies missed the measured ones by 13% in the median and were mostly too high, most of all in the magnets Fe and FeSn, at 1.7 and 2.6 times the measured."}, "notes": ["BoltzTraP2 interpolated the bands from 1066 irreducible k-points. The sums over the Fermi surface are at 300 K, without spin–orbit coupling. The plasma frequency is Drude's, unscreened. All electrons are taken to have one mean free path λ, which isn't calculated. Correlations that make electrons heavier are left out."], "values": {"plasma_frequency_eV": 3.64, "rms_fermi_velocity_1e5_m_per_s": 4.3, "resistivity_times_mean_free_path_1e-16_ohm_m2": 17.3, "lowest_plasma_frequency_eV": 3.39, "highest_plasma_frequency_eV": 3.75, "resistivity_times_mean_free_path_along_best_axis_1e-16_ohm_m2": 16.3, "resistivity_times_mean_free_path_along_worst_axis_1e-16_ohm_m2": 19.5}, "structure": {"cell": {"a": 5.435, "c": 21.6}, "sites": [["Ca", "2a", 0, 0, 0], ["Ca", "4e", 0, 0, 0.2478], ["Ca", "8g", 0, 0.5, 0.1172], ["Mg", "2b", 0, 0, 0.5]], "relaxed_in": "r²SCAN", "starting_structure": "a calculated one from the Alexandria database"}, "ground_state": {"method": "r²SCAN", "program": "dft", "energy_above_hull_meV_per_atom": 27, "magnetic_order": "none"}, "notes_on_the_results": {"notes": ["The plasma frequency is 3.75 eV in the ab plane and 3.39 along c, with a root mean square of 3.64. On their own k-mesh, these sums have 1.09 states per eV and atom at the Fermi level.", "The resistivity times λ is 16.3 × 10⁻¹⁶ Ω m² in the ab plane and 19.5 along c, with a harmonic mean of 17.3."]}, "run_times": {"this_property": ["r²SCAN single point with band energies, 2 runs (8 atoms, 147 k-points): 14 s (bands at 30 k-points) and 22 s (bands at 72 k-points) on 4 vCPUs (AMD EPYC).", "r²SCAN single point with band energies, 7 runs (8 atoms, 147 k-points): from 13 s (bands at 161 k-points) to 31 s (bands at 1,066 k-points) on 16 vCPUs (AMD EPYC), summing to 2.1 min.", "BoltzTraP2, band interpolation and Boltzmann transport, 5 runs (8 atoms, 9 bands): from 3 s (30 irreducible k-points) to 9 s (1,066 irreducible k-points) on 4 vCPUs (AMD EPYC), summing to 23 s.", "Together these used 38 vCPU-minutes."]}}